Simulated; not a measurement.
{"material": "amorphous SiO₂/largely crystalline HfO₂ with an oxide layer of 75% Y and 25% Gd", "family": "dipole layers between amorphous silica and largely crystalline hafnia", "design": {"dopant": "Y", "codopant": "Gd", "share": 25}, "added_cations_1e14_per_cm2": {"Gd": 1.81, "Y": 5.44}, "method": "Learned potentials made this structure. NEP89 quenched the two films, and PET-MAD relaxed them, and then, with every mass set to 25 u, melted the middle of the stack at 5000 K, held it at 3200 K for 4.5 ps, cooled it to 1400 K in 9 ps and then to 100 K, and relaxed it. r²SCAN in VASP at 420 eV (PAW, Γ point, dipole correction) then relaxed it for up to 12 steps, towards 0.12 eV/Å. Atoms tagged 0 stayed where the potentials put them, and those tagged 2 moved as one body. A threshold shift is the vacuum step of a blank, which is the same stack with a layer of HfO₂, less this stack's. The learned potential is poor for open 4f shells, so it melted Y in place of Gd, and only the DFT relaxation tells the two apart. There Gd is trivalent, with its 4f electrons held in the core, so their levels are left out of the gap. Our DFT code has no PAW file of Eu, Gd or Yb with 4f in the core, so VASP calculated these cells. The undoped ones are our DFT code's.", "check_against_measurements": "This method missed its check: for six elements, differences between mean shifts were 0.32 V off, where 0.25 was allowed and predicting no change gives 0.44. That supports a large change's direction, and not its size. The other quantities are unchecked. Measured with Gd alone, in other stacks: about −0.35 V from a cap of unknown dose, though +0.11 V without the gate's silicon overlayer (Caraveo-Frescas et al., Applied Physics Letters, 2012). Measured with Y alone, in other stacks: −0.14 V for 0.1 nm of its oxide, and −0.22 V for 0.7 nm (Zheng et al., IEEE Transactions on Electron Devices, 2022).", "limits": "There is no silicon channel, gate metal or fixed charge, and the layer was put at the interface by hand. The potentials have no explicit long-range electrostatics. PET-MAD's energies favour large dipoles more than r²SCAN's do, so it probably exaggerates differences between layers. The slab's free faces can set its gap. The melt's height is fixed by an assumed volume for each oxide, which the added thickness mostly repeats.", "note": "This is one small glass. Its step scatters from glass to glass by 0.6 to 1.2 V, depending on the layer, so only the mean of many is a prediction. A state's shares are of its weight inside VASP's PAW spheres, and another division would give other shares.", "zero_of_the_shifts": "The blank only adds HfO₂ to HfO₂, which should shift nothing, yet its vacuum step lies 0.26 ± 0.05 V from that of the stack with no layer, for an unknown cause. So the zero of these shifts is unsure by about that much, and those from the blank were mostly more negative than the measured ones.", "threshold_shift_of_all_cells_V": {"mean": -0.417, "standard_error": 0.066, "cells": 128, "mean_from_the_stack_with_no_layer": -0.152}, "r2SCAN": {"vacuum_step_hafnia_less_silica_eV": -1.739, "slab_gap_eV": 4.187, "highest_filled_state_shares": {"O": 0.95, "Si": 0.0, "Hf": 0.03, "Y": 0.02, "Gd": 0.0}, "lowest_empty_state_shares": {"O": 0.15, "Si": 0.0, "Hf": 0.79, "Y": 0.01, "Gd": 0.04}, "threshold_shift_V": 0.179, "largest_force_left_eV_per_angstrom": 0.336, "dopants": {"Gd": {"effective_coordination_number": 5.87, "oxygen_bond_angstrom": 2.319, "share_of_its_oxygens_on_Si": 0.25, "share_of_its_oxygens_on_Hf": 0.75}, "Y": {"effective_coordination_number": 4.94, "oxygen_bond_angstrom": 2.245, "share_of_its_oxygens_on_Si": 0.56, "share_of_its_oxygens_on_Hf": 0.48}}, "Si_O_Si_bridges": 41, "oxygens_on_one_Si": 14, "O_O_bonds": 0}, "structure_from_the_learned_potentials": {"cell_angstrom": [10.5, 10.5, 29.0], "elements": "O O Si O O O O Si Si O O Si O O O Si O O Si Si Si O O Si O O O Si O O Si Si O O O O O Si Si O O O Si Si O O Si O O Si O O O O O O O O O Si O Si Si O O O O Si Si O O Si O Hf O Hf O Hf Hf O O Hf Hf O O O O Hf O O O O O O O Hf O Hf O Hf O Hf O O Hf O O Hf O O O Hf O Hf O O O O O Hf O O O Hf O O O O Hf Hf O Hf Hf Hf O O O Hf O O O O O Hf Y O Y Y O O O Gd Gd O O Y O O O Y O Y O O", "tags": "01110100010100111001001000001100110001001010111011101010000110101111011111221112112122221122211211111212211122222222111112111212122112122221122211111111111111111111", "positions_angstrom": [[2.293, 9.936, 7.127], [7.791, 0.714, 10.054], [3.988, 8.016, 13.428], [2.623, 6.111, 10.09], [10.026, 10.475, 7.332], [9.32, 8.795, 10.853], [7.614, 9.796, 6.024], [3.198, 8.731, 6.533], [0.568, 2.601, 8.6], [2.834, 0.602, 11.44], [9.346, 1.275, 5.236], [3.959, 10.029, 11.222], [1.461, 1.271, 8.608], [9.196, 4.045, 5.367], [5.695, 3.065, 12.798], [6.412, 6.104, 9.777], [7.25, 8.537, 12.637], [6.15, 9.936, 8.179], [1.002, 10.329, 8.027], [6.815, 3.994, 11.976], [3.392, 6.002, 7.409], [3.493, 7.612, 7.686], [9.205, 7.043, 12.828], [0.441, 7.893, 5.733], [5.853, 1.203, 6.218], [0.282, 7.858, 7.374], [1.754, 5.787, 7.476], [6.083, 5.442, 6.675], [7.678, 6.873, 10.453], [5.33, 0.188, 10.611], [0.398, 6.431, 8.185], [9.341, 2.633, 6.156], [6.332, 4.653, 10.537], [3.366, 3.707, 10.931], [2.081, 8.043, 5.461], [0.166, 2.857, 7.058], [4.703, 9.292, 6.051], [2.862, 4.534, 9.684], [6.062, 10.117, 6.563], [10.09, 9.16, 5.151], [3.364, 2.748, 13.997], [6.029, 2.026, 8.678], [3.653, 7.191, 10.694], [9.2, 10.286, 5.927], [0.868, 9.436, 9.362], [1.425, 3.815, 9.274], [9.882, 0.952, 13.332], [9.614, 5.577, 7.589], [9.905, 1.119, 11.67], [4.979, 2.992, 14.283], [9.732, 2.484, 9.515], [6.267, 6.156, 8.118], [3.463, 8.77, 10.364], [4.55, 5.86, 6.208], [0.043, 10.116, 13.921], [10.116, 6.56, 5.221], [7.469, 5.895, 5.901], [5.995, 3.833, 6.679], [8.076, 2.392, 7.136], [6.32, 0.567, 9.375], [4.417, 9.49, 12.764], [9.087, 5.544, 6.012], [8.817, 1.824, 10.677], [3.85, 4.76, 8.379], [8.338, 1.021, 13.795], [1.226, 8.188, 11.719], [5.134, 6.96, 10.164], [0.333, 8.35, 10.419], [6.465, 2.39, 7.161], [7.984, 2.947, 11.496], [0.196, 6.852, 9.701], [8.338, 7.787, 11.648], [1.898, 2.258, 17.28], [8.114, 0.703, 19.761], [4.671, 0.529, 21.839], [8.163, 1.791, 23.418], [1.27, 7.185, 17.836], [1.07, 5.922, 19.726], [3.102, 3.321, 18.395], [6.409, 2.942, 23.847], [1.014, 4.577, 18.22], [0.471, 5.825, 16.489], [9.909, 4.377, 22.316], [7.995, 10.38, 17.938], [4.67, 5.779, 21.834], [9.916, 0.501, 23.792], [1.16, 0.534, 21.835], [4.665, 7.039, 23.415], [8.438, 5.105, 17.983], [10.001, 7.183, 19.749], [9.919, 8.192, 23.845], [8.166, 8.507, 22.032], [4.668, 8.506, 22.027], [6.46, 9.979, 20.281], [2.005, 5.237, 15.454], [4.664, 1.791, 23.418], [7.77, 2.601, 17.289], [4.487, 6.029, 19.772], [4.91, 2.5, 17.848], [6.433, 1.035, 16.879], [5.161, 10.376, 18.0], [1.161, 1.792, 23.417], [2.715, 7.919, 14.416], [1.16, 3.258, 22.025], [1.162, 7.042, 23.412], [2.996, 9.873, 20.122], [9.797, 4.604, 20.148], [9.582, 3.457, 18.05], [6.42, 0.501, 23.79], [4.663, 3.253, 22.023], [2.913, 5.749, 23.777], [9.916, 9.629, 22.318], [8.159, 5.785, 21.835], [2.912, 4.372, 22.313], [8.161, 3.258, 22.027], [1.155, 5.782, 21.832], [10.155, 3.95, 16.177], [2.907, 4.566, 20.164], [7.75, 7.723, 18.569], [6.1, 8.393, 17.498], [2.701, 7.121, 19.944], [2.913, 8.189, 23.843], [9.99, 1.837, 19.229], [4.916, 0.859, 19.75], [5.648, 1.654, 15.036], [6.414, 5.749, 23.791], [6.584, 9.718, 15.824], [6.413, 8.191, 23.849], [2.879, 8.532, 18.513], [6.419, 9.624, 22.321], [8.171, 0.534, 21.836], [1.212, 0.666, 19.66], [8.255, 6.114, 19.715], [6.412, 4.376, 22.318], [6.303, 6.59, 16.502], [9.911, 2.943, 23.845], [2.913, 0.5, 23.785], [8.165, 7.039, 23.419], [2.912, 2.941, 23.843], [6.366, 5.149, 19.86], [9.914, 9.942, 20.14], [1.166, 8.509, 22.021], [9.91, 5.75, 23.787], [2.916, 9.625, 22.318], [2.175, 2.393, 12.067], [5.263, 7.463, 14.256], [9.754, 8.728, 18.179], [4.032, 6.319, 15.75], [7.216, 5.114, 13.053], [6.584, 1.967, 19.784], [4.174, 5.145, 17.92], [6.312, 4.385, 17.38], [1.529, 3.007, 15.341], [0.465, 2.183, 13.668], [5.186, 4.256, 15.303], [7.437, 6.788, 14.281], [9.821, 7.18, 15.642], [4.017, 8.159, 16.925], [1.276, 9.854, 18.176], [6.571, 10.369, 13.698], [2.972, 1.86, 19.766], [0.533, 8.105, 13.715], [5.007, 7.806, 19.147], [3.7, 6.932, 12.276]]}, "structure_after_r2SCAN": {"cell_angstrom": [10.5, 10.5, 29.0], "elements": "O O Si O O O O Si Si O O Si O O O Si O O Si Si Si O O Si O O O Si O O Si Si O O O O O Si Si O O O Si Si O O Si O O Si O O O O O O O O O Si O Si Si O O O O Si Si O O Si O Hf O Hf O Hf Hf O O Hf Hf O O O O Hf O O O O O O O Hf O Hf O Hf O Hf O O Hf O O Hf O O O Hf O Hf O O O O O Hf O O O Hf O O O O Hf Hf O Hf Hf Hf O O O Hf O O O O O Hf Y O Y Y O O O Gd Gd O O Y O O O Y O Y O O", "tags": "01110100010100111001001000001100110001001010111011101010000110101111011111221112112122221122211211111212211122222222111112111212122112122221122211111111111111111111", "positions_angstrom": [[2.293, 9.936, 7.127], [7.784, 0.714, 10.068], [3.949, 8.011, 13.393], [2.62, 6.126, 10.047], [10.026, 10.475, 7.332], [9.315, 8.808, 10.769], [7.614, 9.796, 6.024], [3.198, 8.731, 6.533], [0.568, 2.601, 8.6], [2.817, 0.616, 11.356], [9.346, 1.275, 5.236], [3.937, 10.031, 11.176], [1.461, 1.271, 8.608], [9.196, 4.045, 5.367], [5.686, 3.028, 12.712], [6.415, 6.077, 9.754], [7.223, 8.506, 12.485], [6.15, 9.936, 8.179], [1.002, 10.329, 8.027], [6.81, 3.979, 11.936], [3.392, 6.002, 7.409], [3.493, 7.612, 7.686], [9.205, 7.045, 12.72], [0.441, 7.893, 5.733], [5.853, 1.203, 6.218], [0.282, 7.858, 7.374], [1.754, 5.787, 7.476], [6.083, 5.442, 6.675], [7.711, 6.834, 10.364], [5.344, 0.177, 10.624], [0.398, 6.431, 8.185], [9.341, 2.633, 6.156], [6.336, 4.62, 10.492], [3.335, 3.754, 10.972], [2.081, 8.043, 5.461], [0.166, 2.857, 7.058], [4.703, 9.292, 6.051], [2.862, 4.542, 9.684], [6.062, 10.117, 6.563], [10.09, 9.16, 5.151], [3.356, 2.594, 13.924], [6.029, 2.026, 8.678], [3.66, 7.189, 10.661], [9.2, 10.286, 5.927], [0.901, 9.43, 9.348], [1.431, 3.806, 9.281], [9.868, 0.939, 13.313], [9.614, 5.577, 7.589], [9.906, 1.114, 11.659], [4.969, 2.882, 14.183], [9.732, 2.482, 9.507], [6.267, 6.156, 8.118], [3.479, 8.764, 10.312], [4.55, 5.86, 6.208], [0.033, 10.102, 13.896], [10.116, 6.56, 5.221], [7.469, 5.895, 5.901], [5.995, 3.833, 6.679], [8.076, 2.392, 7.136], [6.321, 0.568, 9.372], [4.355, 9.489, 12.724], [9.087, 5.544, 6.012], [8.82, 1.826, 10.667], [3.85, 4.76, 8.379], [8.322, 0.999, 13.778], [1.233, 8.212, 11.683], [5.152, 6.936, 10.188], [0.336, 8.354, 10.385], [6.465, 2.39, 7.161], [8.009, 2.954, 11.488], [0.194, 6.846, 9.702], [8.343, 7.769, 11.536], [1.651, 2.127, 17.533], [8.156, 0.785, 19.527], [4.695, 0.699, 21.572], [8.187, 1.961, 23.151], [1.27, 7.205, 17.592], [1.078, 6.058, 19.489], [2.994, 3.429, 18.381], [6.433, 3.112, 23.58], [1.075, 4.63, 18.042], [0.525, 5.76, 16.284], [9.933, 4.546, 22.048], [8.208, 10.422, 17.685], [4.695, 5.948, 21.566], [9.94, 0.67, 23.525], [1.184, 0.704, 21.567], [4.689, 7.208, 23.148], [8.421, 5.081, 17.802], [9.989, 7.26, 19.538], [9.943, 8.361, 23.578], [8.191, 8.677, 21.764], [4.692, 8.675, 21.759], [6.481, 10.133, 20.016], [2.059, 5.074, 15.308], [4.688, 1.961, 23.151], [7.874, 2.556, 17.067], [4.515, 6.159, 19.539], [4.714, 2.561, 17.855], [6.748, 0.864, 16.552], [5.373, 10.469, 17.672], [1.185, 1.961, 23.15], [2.672, 7.9, 14.373], [1.184, 3.428, 21.758], [1.186, 7.212, 23.144], [3.057, 10.021, 19.764], [9.835, 4.723, 19.912], [9.609, 3.484, 17.913], [6.444, 0.67, 23.522], [4.687, 3.422, 21.756], [2.937, 5.919, 23.51], [9.94, 9.798, 22.051], [8.183, 5.954, 21.567], [2.936, 4.542, 22.046], [8.185, 3.427, 21.76], [1.179, 5.952, 21.564], [10.228, 3.896, 16.058], [2.91, 4.737, 19.974], [7.753, 7.752, 18.305], [6.088, 8.338, 17.244], [2.721, 7.243, 19.694], [2.937, 8.359, 23.576], [9.928, 1.95, 19.161], [4.956, 1.007, 19.424], [5.672, 1.538, 14.876], [6.438, 5.919, 23.524], [6.79, 9.564, 15.565], [6.437, 8.36, 23.581], [2.874, 8.608, 18.264], [6.443, 9.794, 22.054], [8.195, 0.703, 21.569], [1.259, 0.828, 19.303], [8.257, 6.18, 19.461], [6.436, 4.546, 22.05], [6.274, 6.506, 16.365], [9.935, 3.112, 23.578], [2.937, 0.669, 23.518], [8.189, 7.208, 23.152], [2.936, 3.11, 23.576], [6.371, 5.215, 19.668], [9.942, 10.042, 19.893], [1.19, 8.678, 21.754], [9.934, 5.92, 23.52], [2.94, 9.794, 22.051], [2.121, 2.384, 11.999], [5.254, 7.47, 14.173], [9.783, 8.782, 17.985], [4.05, 6.212, 15.629], [7.191, 5.104, 13.013], [6.652, 2.094, 19.46], [4.142, 5.203, 17.767], [6.288, 4.252, 17.303], [1.554, 2.797, 15.371], [0.456, 2.163, 13.656], [5.124, 4.128, 15.226], [7.477, 6.797, 14.21], [9.82, 7.057, 15.434], [4.04, 8.169, 16.717], [1.28, 9.888, 17.91], [6.566, 10.33, 13.455], [2.981, 2.009, 19.749], [0.515, 8.086, 13.652], [5.042, 7.913, 18.931], [3.651, 6.929, 12.243]]}, "run_times": ["melt and quench of 2 cells with the learned potential PET-MAD, 64 runs (164 atoms): 2,762 to 4,802 s each on 4 vCPUs (AMD EPYC, Intel Xeon).", "r²SCAN relaxation in VASP, 128 runs (164 atoms): 996 to 7,577 s each on 16 vCPUs (AMD EPYC, Intel Xeon).", "HSE06 single point in VASP, 4 runs (164 atoms): 1,537 to 2,194 s each on 16 vCPUs (AMD EPYC, Intel Xeon)."]}